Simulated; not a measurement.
{"reaction": "NbO(NMe2)3 → NbO(NMe2)2 + NMe2", "what": "Loss of NMe2 from tris(dimethylamido)oxoniobium as a radical, in the gas", "ligands": {"NMe2": "dimethylamido"}, "about": "Each species is calculated as one uncharged molecule in vacuum, in its lowest form found, whatever its form in a real solid, liquid or vapour. Molecules are chosen to fill series, and some have never been made.", "series": ["Loss of NMe2 from MO(NMe2)3 as a radical, in the gas", "Loss of X from Nb(O)X3 as a radical, in the gas"], "method": {"program": "The DFT code, in Gaussian basis sets, with all electrons and scalar relativity (X2C).", "structures": "Shapes, conformers and spins were searched with the learned potential OrbMol-v2. The lowest few of each spin were then relaxed in PBE0-D3(BJ), which also gave the harmonic vibrations. That used x2c-TZVPPall on C and H, and the energies' basis on other atoms.", "energies": "Single points on those structures, each with a search for lower electronic states, in x2c-TZVPPall (quadruple zeta from K on) with added diffuse functions, and with no counterpoise correction. Open shells are unrestricted, and so is a singlet where that lowers it. Each species has the spin that is lowest in ωB97M-V, which is the main method. ωB97M(2) is a double hybrid. Its second-order term can fail badly for a partly filled d shell, above all in the first row.", "CCSD(T)": "On restricted Hartree–Fock orbitals, in x2c-TZVPPall, plus MP2's change on going to x2c-QZVPPall with added diffuse functions. Hf to Hg instead have cc-pwCVTZ-PP and cc-pwCVQZ-PP, with core potentials. The valence is correlated, with any shells just under it, and the rest is frozen. It isn't extrapolated to a complete basis.", "thermal_terms": "An ideal gas at 1 bar, of rigid rotors with PBE0-D3(BJ)'s unscaled harmonic vibrations. The entropy of modes under about 100 cm⁻¹ is damped by Grimme's formula. Only one conformer counts, so entropies and free energies of floppy molecules are rough. All the methods share these terms, and the spin–orbit shift.", "charges_and_bond_orders": "Intrinsic charges and spin populations come from the DFT code's own form of intrinsic atomic orbitals, and bond orders are Wiberg–Mayer indices in similar orbitals.", "spin_orbit_coupling": "Its shift is that of self-consistent two-component PBE0, in a triple-zeta basis with spin–orbit core potentials on heavy atoms. A light degenerate radical has its first-order lowering instead, and a free F, Cl or Br atom has its hydride's shift plus that lowering (an atom's from the DFT code's built-in PBE atom)."}, "check_against_measurements": "This reaction counts as unchecked, as the check had too few cases like it. On 30 measured transition metals' bond enthalpies (nearly all to F, Cl or methyl, and none of them to Zr or Hf), ωB97M-V is off by a mean of 18 kJ/mol (4.8%), and passes the marks that were set beforehand.", "check_of_the_search": "Of 139 random reactions that were searched again, with 2.5 times the effort and other random starts, 0 of 263 species and 2 of 32 saddles came out over 4 kJ/mol lower. The largest fall in a barrier was 41 kJ/mol (13%). The reaction enthalpies moved by a mean of 0.1 kJ/mol (0.04%). That leaves out 1 whose repeat hadn't ended.", "products_less_reactants": {"enthalpy_at_298_K_kJ_per_mol": {"ωB97M-V": 344.6, "PBE0-D3(BJ)": 336.8, "r²SCAN-D4": 327.9, "ωB97M(2)": 353.2, "CCSD(T)": 350.8}, "agreement": "The 5 values agree on its sign. They span 25 kJ/mol, or 7% of ωB97M-V's.", "its_parts_kJ_per_mol": {"ωB97M-V electronic energy": 355.0, "spin–orbit shift": -0.1, "PBE0-D3(BJ) zero-point energy": -12.0, "heating to 298 K": 1.7}, "PBE0-D3(BJ)_entropy_at_298_K_J_per_mol_K": 193, "ωB97M-V_Gibbs_energy_at_1_bar_kJ_per_mol": {"298 K": 287, "500 K": 247, "700 K": 208}, "D3(BJ)_dispersion's_part_of_PBE0's_value_kJ_per_mol": 19.9}, "the_broken_bond_in_PBE0-D3(BJ)": {"ligand": "NMe2", "distances_Å": {"Nb–N": 1.991}, "bond_order": 0.93, "relaxed_force_constant_N_per_m": 322, "ligand's_intrinsic_charge_e": -0.3, "ligand's_Bader_charge_e": -0.51, "electronic_energy_to_part_the_unrelaxed_fragments_kJ_per_mol": 377, "their_relaxation_afterwards_kJ_per_mol": {"the rest": -29, "the ligand": -1}}, "ceilings_on_the_rate": {"method": "A rough ceiling, as no path was searched: the equilibrium constant, times the rate at which the two products would rejoin if every collision of hard spheres 5 Å across did so, and at most kT/h. A barrier to rejoining, a change of spin or the need to line up makes the real rate lower, perhaps by powers of ten. It's the forward rate alone, in the high-pressure limit, so a small molecule at a reactor's pressure can be far slower, and a surface far faster. The rates aren't checked against measurements, and an error of 10 kJ/mol changes one 8-fold at 300 °C. The methods share their entropies, whose error can be tenfold too, and isn't in the spread.", "200 °C": {"log10_of_the_rate_per_s": {"ωB97M-V": -18.1, "PBE0-D3(BJ)": -17.2, "r²SCAN-D4": -16.2, "ωB97M(2)": -19.0, "CCSD(T)": -18.8}, "spread_across_methods_in_powers_of_ten": 2.8, "in_ωB97M-V": {"set_by": "the products' parting", "ΔH_kJ_per_mol": 343, "log10_of_the_prefactor_of_exp(−ΔH/RT)_per_s": 19.8}}, "300 °C": {"log10_of_the_rate_per_s": {"ωB97M-V": -11.5, "PBE0-D3(BJ)": -10.8, "r²SCAN-D4": -9.9, "ωB97M(2)": -12.3, "CCSD(T)": -12.0}, "spread_across_methods_in_powers_of_ten": 2.3, "in_ωB97M-V": {"set_by": "the products' parting", "ΔH_kJ_per_mol": 342, "log10_of_the_prefactor_of_exp(−ΔH/RT)_per_s": 19.7}}, "400 °C": {"log10_of_the_rate_per_s": {"ωB97M-V": -6.8, "PBE0-D3(BJ)": -6.2, "r²SCAN-D4": -5.5, "ωB97M(2)": -7.5, "CCSD(T)": -7.3}, "spread_across_methods_in_powers_of_ten": 2.0, "in_ωB97M-V": {"set_by": "the products' parting", "ΔH_kJ_per_mol": 341, "log10_of_the_prefactor_of_exp(−ΔH/RT)_per_s": 19.6}}}, "species": [{"species": "NbO(NMe2)3", "name": "tris(dimethylamido)oxoniobium", "formula": "C6H18N3NbO", "spin": "singlet", "starts_relaxed": {"by the learned potential": 32, "by DFT, until clearly higher": 1}, "in_PBE0-D3(BJ)": {"bonds_to_the_centre": [{"ligand": "O", "count": 1, "distances_Å": {"Nb–O": 1.702}, "bond_order": 1.96, "relaxed_force_constant_N_per_m": 762, "ligand's_intrinsic_charge_e": -0.61}, {"ligand": "NMe2", "count": 3, "distances_Å": {"Nb–N": 1.991}, "bond_order": 0.93, "relaxed_force_constant_N_per_m": 322, "ligand's_intrinsic_charge_e": -0.3}], "angles_degrees": {"N–Nb–N": [109], "N–Nb–O": [110]}, "centre's_charge_e": {"intrinsic": 1.5, "Bader": 2.5}, "dipole_moment_D": 3.31, "highest_filled_level_eV": -5.78, "orbital_gap_eV": 5.42, "zero_point_energy_kJ_per_mol": 651.9, "entropy_at_298_K_J_per_mol_K": 533, "strongest_harmonic_infrared_bands_[cm⁻¹,km/mol]": [[564, 171], [993, 646], [1292, 145], [2979, 630], [3018, 235]], "atoms_Å": "Nb 0.000 0.000 0.000; O -0.044 -1.700 -0.068; C 2.295 -0.275 2.008; N 1.334 0.584 1.358; C 1.390 1.937 1.849; H 2.140 -0.293 3.096; H 3.322 0.072 1.830; H 2.211 -1.295 1.637; H 2.368 2.398 1.658; H 0.630 2.565 1.375; H 1.210 1.978 2.932; C -2.147 2.087 0.355; N -1.796 0.698 0.502; C -2.901 -0.099 0.978; H -1.312 2.670 -0.042; H -2.438 2.535 1.315; H -2.989 2.217 -0.339; H -2.615 -1.148 1.050; H -3.765 -0.026 0.302; H -3.233 0.234 1.971; C 0.922 2.098 -1.962; N 0.513 0.729 -1.780; C 0.590 -0.033 -3.004; H 1.951 2.163 -2.341; H 0.272 2.624 -2.676; H 0.892 2.652 -1.020; H 1.610 -0.027 -3.413; H 0.299 -1.068 -2.830; H -0.073 0.385 -3.774"}}, {"species": "NbO(NMe2)2", "name": "bis(dimethylamido)oxoniobium", "formula": "C4H12N2NbO", "spin": "doublet", "⟨S²⟩_in_ωB97M-V": 0.755, "starts_relaxed": {"by the learned potential": 32, "by DFT, until clearly higher": 1}, "in_PBE0-D3(BJ)": {"bonds_to_the_centre": [{"ligand": "O", "count": 1, "distances_Å": {"Nb–O": 1.701}, "bond_order": 1.99, "relaxed_force_constant_N_per_m": 771, "ligand's_intrinsic_charge_e": -0.61}, {"ligand": "NMe2", "count": 2, "distances_Å": {"Nb–N": 1.985}, "bond_order": 1.0, "relaxed_force_constant_N_per_m": 325, "ligand's_intrinsic_charge_e": -0.28}], "angles_degrees": {"N–Nb–N": [129], "N–Nb–O": [116]}, "centre's_charge_e": {"intrinsic": 1.17, "Bader": 2.0}, "centre's_intrinsic_spin_population": 1.1, "dipole_moment_D": 3.9, "highest_filled_level_eV": -5.1, "orbital_gap_eV": 3.55, "zero_point_energy_kJ_per_mol": 437.1, "entropy_at_298_K_J_per_mol_K": 447, "strongest_harmonic_infrared_bands_[cm⁻¹,km/mol]": [[580, 78], [990, 468], [1291, 72], [2991, 370], [3036, 128]], "atoms_Å": "Nb 0.000 0.000 0.000; O 1.139 -1.259 0.091; C -0.474 2.536 -1.636; N 0.351 1.381 -1.382; C 1.497 1.335 -2.267; H -1.335 2.565 -0.964; H -0.857 2.534 -2.665; H 0.090 3.467 -1.493; H 2.125 2.227 -2.143; H 1.181 1.295 -3.317; H 2.109 0.456 -2.062; C -2.582 0.848 1.393; N -1.503 -0.103 1.292; C -1.638 -1.170 2.262; H -3.554 0.368 1.220; H -2.613 1.314 2.387; H -2.475 1.649 0.657; H -0.815 -1.879 2.172; H -1.639 -0.773 3.285; H -2.579 -1.716 2.117"}}, {"species": "NMe2", "name": "dimethylaminyl radical", "formula": "C2H6N", "smiles": "C[N]C", "spin": "doublet", "⟨S²⟩_in_ωB97M-V": 0.754}], "run_times": ["search over shapes, conformers and spins, with the learned potential OrbMol-v2, 3 runs (9 to 29 atoms): 11 to 233 s each on 4 vCPUs (AMD EPYC).", "PBE0-D3(BJ) relaxations and vibrations, in the DFT code (29 atoms): 311 s on 16 vCPUs (AMD EPYC).", "single points in four functionals, with PBE0's charges and bond orders, in the DFT code (29 atoms): 130 s on 16 vCPUs (AMD EPYC).", "PBE0-D3(BJ) relaxations and vibrations, in the DFT code (20 atoms): 467 s on 8 vCPUs (AMD EPYC).", "single points in four functionals, with PBE0's charges and bond orders, in the DFT code (20 atoms): 263 s on 8 vCPUs (AMD EPYC).", "PBE0-D3(BJ) relaxations and vibrations, in the DFT code (9 atoms): 16 s on 4 vCPUs (AMD EPYC).", "single points in four functionals, with PBE0's charges and bond orders, in the DFT code (9 atoms): 31 s on 4 vCPUs (AMD EPYC).", "PBE0 single points without and with spin–orbit coupling, in the DFT code, 2 runs (20 to 29 atoms): 39 to 120 s each on 8 vCPUs (AMD EPYC).", "CCSD(T) in a triple-zeta basis, and MP2 in a quadruple-zeta one, in the DFT code, 2 runs (20 to 29 atoms): 51 to 76 s each on one H200.", "PBE0 single points without and with spin–orbit coupling, in the DFT code (9 atoms): 23 s on 4 vCPUs (AMD EPYC).", "CCSD(T) in a triple-zeta basis, and MP2 in a quadruple-zeta one, in the DFT code (9 atoms): 28 s on 8 vCPUs (AMD EPYC).", "PBE0-D3(BJ) single points of the two unrelaxed fragments, in the DFT code (20 atoms): 16 s on 8 vCPUs (AMD EPYC)."]}